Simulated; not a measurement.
{"formula": "Ba3LaTe4", "space_group": "Cmmm", "property": "Bader charges", "method": {"name": "r²SCAN+rVV10, with Bader's analysis of the density", "program": "our DFT code", "known_error": "In our tests on over 100 crystals, our DFT code's and VASP's mean charges of an element differed by 0.01 e in the median, and by about 0.3 e at most, in perchlorates, where our DFT code's match a calculation with all the electrons."}, "notes": ["A Bader charge is not an oxidation state: in a salt it's usually smaller, and in an alloy it also counts how the atoms share the space.", "Our own script averages the atoms' charges, and gives any maximum of the density on a bond between two like atoms of a non-metal or metalloid to those atoms.", "Electrons between the atoms, as in an electride, count as an atom's unless the density has a maximum there.", "The values leave out spin–orbit coupling."], "values": {"mean_charges_e": {"Ba": 1.34, "La": 1.67, "Te": -1.42}, "mean_basin_volumes_Å3": {"Ba": 29.4, "La": 25.8, "Te": 51.8}}, "structure": {"cell": {"a": 9.733, "b": 13.697, "c": 4.817}, "sites": [["Ba", "2a", 0, 0, 0], ["Ba", "4f", 0.25, 0.25, 0.5], ["La", "2b", 0.5, 0, 0], ["Te", "4h", 0.2655, 0, 0.5], ["Te", "4i", 0, 0.2592, 0]], "relaxed_in": "r²SCAN+rVV10", "starting_structure": "a calculated one from the Alexandria database"}, "ground_state": {"method": "r²SCAN+rVV10", "program": "our DFT code", "energy_above_hull_meV_per_atom": 31, "magnetic_order": "none"}, "run_times": {"this_property": ["Our DFT code, r²SCAN+rVV10 single point with Bader charges (8 atoms, 250 k-points): 37 s on 4 vCPUs (AMD EPYC)."]}}